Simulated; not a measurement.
{"formula": "CoSb2O6", "space_group": "P4_2/mnm", "property": "sound speeds, the Debye temperature, and rough estimates of the thermal conductivity", "method": {"name": "Christoffel's equation for sound, starting from the crystal as relaxed in rVV10", "program": "VASP 6.6.1", "in_general": "The elastic constants, from strained cells in the ground state's own method, give the speeds and the Debye temperature. Cahill's model gives the conductivity of a glass, and Slack's formula a rough one for the crystal, with no scattering calculated and the anharmonicity guessed from Poisson's ratio. In our test on 51 measured crystals, with r²SCAN's elastic constants, Slack's was typically off by a factor of 2.6, either way. The ground state's own program gives the stresses. Our own scripts fit the elastic constants to them, and apply the published formulas.", "caveats": ["The ground state's runs didn't search the filling of the open d or f shell, so a state of lower energy, perhaps with a gap, may have been missed."]}, "caution": "Some of these results are doubtful; see the notes after them.", "values": {"longitudinal_sound_speed_of_a_polycrystal_in_km/s": null, "shear_sound_speed_of_a_polycrystal_in_km/s": null, "Debye_mean_of_the_sound_speeds_in_km/s": null, "highest_sound_speed_in_any_direction_in_km/s": null, "lowest_sound_speed_in_any_direction_in_km/s": null, "acoustic_impedance_of_a_polycrystal_in_MRayl": null, "Debye_temperature_from_the_elastic_constants_in_K": null, "least_lattice_thermal_conductivity_at_300_K_by_Cahill's_model_in_W/(m_K)": null, "lattice_thermal_conductivity_at_300_K_by_Slack's_formula_in_W/(m_K)": null}, "structure": {"cell": {"a": 4.732, "c": 9.575}, "sites": [["Co", "2a", 0, 0, 0], ["Sb", "4e", 0, 0, 0.3327], ["O", "4f", 0.3051, 0.3051, 0], ["O", "8j", 0.305, 0.305, 0.3311]], "relaxed_in": "rVV10", "starting_structure": "a measured one from the Crystallography Open Database"}, "notes_on_the_results": {"notes": ["Sound, from the elastic constants by VASP's rVV10: not settled, since a strained cell's calculation failed."]}, "run_times": {"this_calculation": ["The learned potential PET-OMat, finite-difference Hessian to precondition DFT's relaxation, 6 runs (36 atoms): 13 to 17 s each on 4 vCPUs (Intel Xeon), summing to 89 s.", "VASP, rVV10 relaxation in a fixed cell for the elastic constants, unfinished (36 atoms, 396 k-points, spin-polarised): 5.0 h on 32 vCPUs (AMD EPYC).", "Together these used 160 vCPU-hours."]}}